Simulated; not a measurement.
{"formula": "AgAuZnAl", "space_group": "F-43m", "property": "Bader charges", "method": {"name": "r²SCAN, with Bader's analysis of the density", "program": "our DFT code", "known_error": "In our tests on over 100 crystals, our DFT code's and VASP's mean charges of an element differed by 0.01 e in the median, and by about 0.3 e at most, in perchlorates, where our DFT code's match a calculation with all the electrons."}, "notes": ["A Bader charge is not an oxidation state: in a salt it's usually smaller, and in an alloy it also counts how the atoms share the space.", "Our own script averages the atoms' charges, and gives any maximum of the density on a bond between two like atoms of a non-metal or metalloid to those atoms.", "Electrons between the atoms, as in an electride, count as an atom's unless the density has a maximum there.", "The values leave out spin–orbit coupling."], "values": {"mean_charges_e": {"Ag": -0.49, "Au": -1.56, "Zn": 0.47, "Al": 1.59}, "mean_basin_volumes_Å3": {"Ag": 18.3, "Au": 24.1, "Zn": 12.0, "Al": 8.4}}, "structure": {"cell": {"a": 6.31}, "sites": [["Ag", "4a", 0, 0, 0], ["Au", "4b", 0.5, 0.5, 0.5], ["Zn", "4c", 0.25, 0.25, 0.25], ["Al", "4d", 0.75, 0.75, 0.75]], "relaxed_in": "r²SCAN", "starting_structure": "a calculated one from the Alexandria database"}, "ground_state": {"method": "r²SCAN", "program": "our DFT code", "energy_above_hull_meV_per_atom": 89, "magnetic_order": "none"}, "run_times": {"this_property": ["Our DFT code, r²SCAN single point with Bader charges (4 atoms, 15×15×15 k-mesh): 12 s on 4 vCPUs (AMD EPYC)."]}}